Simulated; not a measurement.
{"material": "amorphous Co₈₀P₁₂W₈", "nominal_atomic_percent": {"Co": 80, "P": 12, "W": 8}, "how_its_cells_were_made": "The learned potential PET-OMat-S 1.0 cooled 4 melts of about 100 atoms (starting temperature 1900 to 2200 K) at 21 to 25 K/ps, with its pressure corrected to DFT's, to 45% of their starting temperature, and then to 300 K in a few ps. VASP, in r²SCAN at one k-point, with collinear spin from a ferromagnetic start, then relaxed each glass's atoms and volume at 0 K. So fast a quench leaves more disorder than a real glass has, and the composition may really crystallise or unmix.", "cell": "Number 2 of 4. One cell's values scatter about the glass's.", "atoms_in_the_cell": {"Co": 80, "P": 12, "W": 8}, "structure": {"method": "A learned potential's quench, relaxed in r²SCAN by VASP.", "cubic_cell_side_angstrom": 10.407, "positions_angstrom": {"Co": [[9.67, 8.56, 7.61], [5.65, 1.46, 3.76], [4.07, 3.2, 4.31], [3.99, 1.57, 5.94], [1.35, 3.21, 9.53], [4.57, 2.83, 2.09], [7.63, 8.5, 9.51], [9.5, 8.99, 2.61], [2.84, 1.27, 9.87], [5.6, 8.95, 7.89], [3.12, 5.89, 9.25], [0.76, 4.75, 4.87], [8.2, 9.45, 5.42], [2.43, 10.01, 1.14], [7.44, 8.18, 3.57], [9.57, 6.93, 9.34], [3.41, 0.82, 3.5], [9.17, 1.09, 1.94], [8.62, 5.21, 7.75], [0.51, 1.08, 0.13], [2.2, 3.06, 6.09], [2.52, 2.04, 1.53], [3.09, 5.21, 4.91], [3.8, 8.33, 1.88], [1.51, 1.41, 7.78], [7.8, 0.25, 7.56], [0.0, 2.37, 5.72], [3.82, 0.35, 7.94], [9.63, 4.6, 10.04], [3.42, 2.9, 8.24], [8.06, 1.39, 5.34], [9.82, 2.9, 3.6], [5.83, 2.12, 7.64], [10.01, 0.31, 6.56], [1.51, 5.22, 0.59], [9.68, 2.2, 8.67], [7.44, 5.78, 9.75], [4.38, 9.68, 10.11], [6.03, 8.01, 5.57], [1.78, 6.65, 3.23], [5.89, 5.59, 5.22], [6.53, 6.54, 7.7], [1.71, 0.59, 5.23], [0.14, 3.9, 7.36], [4.9, 0.49, 1.67], [1.73, 2.5, 3.84], [2.18, 5.18, 7.05], [7.39, 3.38, 9.4], [6.4, 4.19, 3.21], [8.14, 0.74, 10.01], [6.28, 3.0, 5.42], [8.56, 4.57, 1.9], [6.07, 8.81, 1.44], [5.74, 6.73, 2.59], [2.11, 7.69, 0.14], [10.08, 8.97, 0.14], [0.43, 3.1, 1.49], [2.47, 4.28, 2.54], [0.98, 0.59, 2.64], [2.08, 7.29, 5.67], [8.23, 6.9, 5.72], [3.64, 6.08, 1.24], [1.34, 7.36, 8.01], [4.05, 7.27, 4.27], [3.36, 8.34, 8.44], [9.79, 0.41, 4.21], [10.37, 6.77, 1.31], [5.14, 9.32, 3.64], [6.96, 2.39, 1.43], [1.61, 9.69, 9.26], [5.2, 4.58, 8.8], [7.4, 0.05, 3.25], [10.34, 6.24, 6.45], [4.41, 4.02, 6.54], [3.47, 3.87, 0.14], [2.39, 9.07, 3.86], [8.18, 2.82, 7.12], [1.64, 9.46, 6.95], [5.97, 0.2, 5.83], [9.59, 6.58, 3.62]], "P": [[7.55, 8.36, 7.22], [0.31, 4.94, 2.69], [0.84, 5.42, 8.85], [1.11, 8.48, 2.13], [6.64, 4.41, 7.13], [8.96, 2.64, 0.39], [9.88, 0.01, 8.78], [6.17, 0.29, 9.04], [7.73, 2.48, 3.45], [8.01, 9.66, 1.13], [4.39, 5.13, 3.11], [7.53, 5.99, 3.66]], "W": [[5.87, 4.71, 0.83], [4.24, 6.64, 6.96], [8.52, 4.34, 5.18], [5.18, 2.17, 10.09], [0.05, 8.46, 4.93], [3.85, 9.18, 5.91], [7.95, 7.11, 1.27], [5.24, 7.18, 9.99]]}}, "density": {"method": "The volume that VASP's r²SCAN gave after the learned potential's quench.", "known_error": "Against 31 measured amorphous metals it was 3% high on average, and its root-mean-square error in a change was 9%.", "g_per_cm3": 9.66}}